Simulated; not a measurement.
{"formula": "MgAl2O4", "space_group": "Fd-3m", "property": "band gap", "method": {"name": "HSE06, without phonons or spin–orbit coupling, but for the values that name the coupling", "program": "dft"}, "notes": ["HSE06's band edges were sought on its k-mesh, at points where the ground state's bands lie at or near their edges, and where its own levels pointed to a narrower gap. So a place that symmetry doesn't fix is usually taken from those bands, and is only rough.", "Coordinates of k are in the reciprocal axes of the conventional cell."], "values": {"band_gap_eV": 7.18, "gap_type": "indirect, but nearly direct", "valence_top_at": "near k = (0.24, 0.24, 0.05)", "conduction_bottom_at": "Γ", "least_direct_gap_eV": 7.19, "least_direct_gap_at": "Γ", "band_gap_with_spin_orbit_eV": 7.17}, "structure": {"origin_choice": 2, "cell": {"a": 8.084}, "sites": [["Mg", "8a", 0.125, 0.125, 0.125], ["Al", "16d", 0.5, 0.5, 0.5], ["O", "32e", 0.2636, 0.2636, 0.2636]], "relaxed_in": "r²SCAN", "starting_structure": "a measured one from the Crystallography Open Database"}, "ground_state": {"method": "r²SCAN", "program": "dft", "energy_above_hull_meV_per_atom": 0, "band_gap_eV": 6.2, "magnetic_order": "none"}, "notes_on_the_results": {"notes": ["At their nearest, the two edges' k-points lie 0.26 Å⁻¹ apart.", "The gap with spin–orbit coupling is HSE06's, less the 0.01 eV that the coupling takes from the gap in r²SCAN on this structure."], "on_the_method": {"known_error": "In our tests on 19 crystals other than halides to which it gave over 6 eV, HSE06 missed the measured gap, mostly an edge of absorption, by 0.65 eV on average, and was usually too narrow."}}, "run_times": {"this_property": ["HSE06 single point with band energies (14 atoms, 4×4×4 k-mesh, bands at 1 k-point): 10 s on 16 vCPUs (Intel Xeon).", "r²SCAN+SOC single point with band energies (14 atoms, 4×4×4 k-mesh, with a search for the band edges): 20 s on 16 vCPUs (Intel Xeon).", "Together these used 8.0 vCPU-minutes.", "Of these, the runs added for a study of the band edges with spin–orbit coupling used 5.3 vCPU-minutes."]}}